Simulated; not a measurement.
{"formula": "BaY2CuO5", "space_group": "Pnma", "property": "the electronic and static permittivities, Born charges and optical vibrations at Γ", "method": {"name": "the dielectric response, starting from the crystal as relaxed in revPBE", "program": "our DFT code", "run_in": "revPBE", "as_run": ["Our DFT code calculated the response to a field and the vibrations at Γ by perturbation theory in revPBE, for the relaxed crystal, in its magnetic order and averaged over that order's domains."], "by_quantity": ["birefringence: revPBE, of the electrons alone, at long wavelengths; in size", "refractive index: revPBE, of the electrons alone, at long wavelengths"], "in_general": "Perturbation theory gives the electronic permittivity and, except in most magnets, the Born charges. Where it can't take the ground state's functional, another stands in. Harmonic vibrations give the ions' part. Against measurements, r²SCAN's electronic permittivity was typically 5% off (HSE06's 2%), at worst 31% high or 66% low, and the top frequency 3%. Across 120 crystals, r²SCAN's static permittivity was typically 4% off below 20, and 21% above. Our DFT code gives the electrons' response and force constants. A repeat uses VASP. Our own scripts take slopes where runs give only forces or Berry phases, impose symmetry and sum rules, find the modes, and apply Gonze and Lee's formulas.", "caveats": ["In our tests r²SCAN's ε∞ was 7% above measurement in GaAs, but 29% in Cu₂O, whose band edge has d states."]}, "notes": ["Our DFT code calculated the response to a field and the vibrations at Γ by perturbation theory in revPBE, for the relaxed crystal, in its magnetic order and averaged over that order's domains."], "caution": "Some of these results are doubtful; see the notes after them.", "values": {"electronic_permittivity": 6.07, "static_permittivity": 24.7, "refractive_index": 2.465, "birefringence": 0.442, "lowest_optical_vibration_at_Γ_in_cm⁻¹": 55, "highest_vibration_at_Γ_without_the_longitudinal_shift_in_cm⁻¹": 557, "highest_vibration_at_Γ_with_the_longitudinal_shift_in_cm⁻¹": 560}, "structure": {"cell": {"a": 12.311, "b": 5.733, "c": 7.319}, "sites": [["Ba", "4c", 0.0951, 0.25, 0.0663], ["Y", "4c", 0.2141, 0.25, 0.6111], ["Y", "4c", 0.4267, 0.25, 0.8953], ["Cu", "4c", 0.3384, 0.25, 0.2779], ["O", "4c", 0.402, 0.25, 0.5856], ["O", "8d", 0.0693, 0.5056, 0.6584], ["O", "8d", 0.2287, 0.0039, 0.354]], "relaxed_in": "revPBE", "starting_structure": "a measured one from the Crystallography Open Database"}, "notes_on_the_results": {"notes": ["Electronic permittivity ε∞, with the ions held: 6.50 along a, 6.92 along b and 4.79 along c, with a mean of 6.07. Well below the gap and above the vibrations, the mean gives a refractive index of 2.465, and the birefringence is 0.442. In revPBE, whose gaps are usually too narrow, the least direct gap is only 0.89 eV, so the index and the figures that follow from it may be too large. In our tests r²SCAN's ε∞ was 7% above measurement in GaAs, but 29% in Cu₂O, whose band edge has d states.", "Born charges in e, as means over directions, with their range over an element's sites: Ba +2.83, Y +3.65 to +4.17, Cu +1.51, O −2.64 to −2.38.", "Static permittivity, with the ions free and the cell held: 22.9 along a, 25.8 along b and 25.4 along c, with a mean of 24.7. Of the 18.6 that the ions add to the mean, 2.72 comes from the vibration at 79 cm⁻¹ (kinetic energy 72% Ba, 12% O and 11% Y), 2.14 from that at 272 cm⁻¹ (59% O and 39% Y) and 1.67 from that at 78 cm⁻¹ (48% Ba and 37% O). The polar vibrations' mean frequency, weighted by what each adds and taken over inverse squares, is 127 cm⁻¹.", "Optical vibrations at Γ, without the longitudinal shift, run from 55 to 557 cm⁻¹, and number 105. The lowest one's kinetic energy is 86% Ba, and the highest one's 100% O. With the field that a long polar wave brings, the highest frequency in any direction is 560 cm⁻¹."], "on_the_method": {"caveats": ["In revPBE, whose gaps are usually too narrow, the least direct gap is only 0.89 eV, so the index and the figures that follow from it may be too large."]}}, "run_times": {"this_calculation": ["Our DFT code, revPBE DFPT Γ-point phonons, permittivity and Born charges with their ground state (72 atoms, 32 k-points, 144-point k-mesh for the field's response in a reduced basis, spin-polarised): 11 h on 32 vCPUs (AMD EPYC)."]}}